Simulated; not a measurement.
{"formula": "Y3Rh4Zn4", "space_group": "Immm", "property": "plasma frequency and Fermi velocity", "method": {"name": "r²SCAN", "program": "The DFT code and BoltzTraP2 26.3.1", "known_error": "In our tests on 28 metals, its plasma frequencies missed the measured ones by 13% in the median and were mostly too high, most of all in the magnets Fe and FeSn, at 1.7 and 2.6 times the measured."}, "notes": ["BoltzTraP2 interpolated the bands from 1173 irreducible k-points. The sums over the Fermi surface are at 300 K, without spin–orbit coupling. The plasma frequency is Drude's, unscreened. All electrons are taken to have one mean free path λ, which isn't calculated. Correlations that make electrons heavier are left out."], "values": {"plasma_frequency_eV": 3.56, "rms_fermi_velocity_1e5_m_per_s": 4.56, "resistivity_times_mean_free_path_1e-16_ohm_m2": 19.2, "lowest_plasma_frequency_eV": 2.85, "highest_plasma_frequency_eV": 4.22, "resistivity_times_mean_free_path_along_best_axis_1e-16_ohm_m2": 13.5, "resistivity_times_mean_free_path_along_worst_axis_1e-16_ohm_m2": 31.0}, "structure": {"cell": {"a": 4.085, "b": 7.02, "c": 13.832}, "sites": [["Y", "2a", 0, 0, 0], ["Y", "4j", 0.5, 0, 0.374], ["Rh", "4h", 0, 0.1889, 0.5], ["Rh", "4i", 0, 0, 0.2214], ["Zn", "8l", 0, 0.3096, 0.328]], "relaxed_in": "r²SCAN", "starting_structure": "a calculated one from the Alexandria database"}, "ground_state": {"method": "r²SCAN", "program": "dft", "energy_above_hull_meV_per_atom": 50, "magnetic_order": "none"}, "notes_on_the_results": {"notes": ["The plasma frequency is 4.22 eV along a, 3.47 along b and 2.85 along c, with a root mean square of 3.56. On their own k-mesh, these sums have 0.42 states per eV and atom at the Fermi level.", "The resistivity times λ is 13.5 × 10⁻¹⁶ Ω m² along a, 20.0 along b and 31.0 along c, with a harmonic mean of 19.2."]}, "run_times": {"this_property": ["r²SCAN single point with band energies, 7 runs (11 atoms, 240 k-points): from 8 s (bands at 77 k-points) to 30 s (bands at 1,173 k-points) on 16 vCPUs (AMD EPYC), summing to 2.3 min.", "BoltzTraP2, band interpolation and Boltzmann transport, 4 runs (11 atoms, 7 bands): from 3 s (77 irreducible k-points) to 10 s (1,173 irreducible k-points) on 4 vCPUs (AMD EPYC), summing to 22 s.", "Together these used 38 vCPU-minutes."]}}